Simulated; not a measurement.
{"formula": "ScMgCo4", "space_group": "F-43m", "property": "orbital make-up of the electronic states", "method": {"name": "r²SCAN, with Löwdin's projections of the states", "program": "our DFT code", "known_error": "In our tests on 61 crystals, our DFT code and VASP agreed within 0.05 eV on a centre and 1 point on a share nine times in ten, but another choice of orbitals often changes a share by 10 to 60% of itself, and typically moves a centre by 0.1 eV, or by 0.3 for an early metal's d and 0.7 for a metal's p."}, "notes": ["Our DFT code projects the states on free atoms' orbitals, made orthogonal by Löwdin's method, and our own script averages over energy, so counts and shares are approximate.", "A shell's centre is the mean energy of the middle 80% of its filled states, over all its element's atoms, and its marks are the means around their 10% and 90% points. Its count includes its share of the bonds, so a formally empty shell has one too.", "Energies are from the Fermi level, and states are counted down to −12 eV, or −17 for Sc 3d. A shell may have gaps between its marks, so its centre is a mean and needn't be a level. Weight in a distant band can pull a mark far out, and the centre too.", "Densities of states are of both spins, and are converged to about 5%, except beside narrow peaks and in dips. Those at the Fermi level are averaged over about 0.1 eV, so beside a steep edge they take in its tail.", "The rest of the states lies in shells that aren't named, such as most elements' outer s, or in no orbital, as between the atoms. Most metals' empty p shells aren't projected on, so their neighbours' counts and shares take in part of that weight.", "The d shell of Sc is wide enough to take in part of the neighbours' states, so its weight in the filled states and at the Fermi level can be too high.", "The remaining notes are on the crystal's structure and ground state.", "r²SCAN can give a metal moments that are too large, or that the real one lacks, and can choose the wrong order."], "values": {"filled_shells": {"Sc 3d": {"electrons_per_atom": 2.1, "centre_eV": -2.26, "lower_mark_eV": -4.6, "upper_mark_eV": -0.6}, "Co 3d": {"electrons_per_atom": 7.8, "centre_eV": -2.7, "lower_mark_eV": -4.4, "upper_mark_eV": -1.0}}, "states_at_the_fermi_level_per_eV_per_atom": 1.03, "mean_states_per_eV_per_atom_in_ranges_from_the_fermi_level": {"−1.5 to 0 eV": 0.8, "−0.3 to 0 eV": 0.69, "0 to 0.3 eV": 1.22, "0 to 1.5 eV": 0.93}, "shares_at_the_fermi_level_percent": {"Co 3d": 80, "Sc 3d": 7, "the rest": 13}, "states_at_the_fermi_level_per_eV_per_atom_of_its_element": {"Sc 3d": 0.46, "Co 3d": 1.23}}, "structure": {"cell": {"a": 6.86}, "sites": [["Sc", "4a", 0, 0, 0], ["Mg", "4c", 0.25, 0.25, 0.25], ["Co", "16e", 0.6252, 0.6252, 0.6252]], "relaxed_in": "r²SCAN", "starting_structure": "a calculated one from the Open Quantum Materials Database"}, "ground_state": {"method": "r²SCAN", "program": "our DFT code", "energy_above_hull_meV_per_atom": 0, "magnetic_order": "ferromagnetic"}, "notes_on_the_results": {"notes": ["Within 1.5 eV of the Fermi level the density of states, per eV and atom and averaged over about 0.1 eV, is highest (1.33) at +0.70 eV. It stays above half of that from +0.53 to +1.13 eV. Within 1.5 eV of the Fermi level it is lowest (0.45) at the upper end of that range."]}, "run_times": {"this_property": ["Our DFT code, r²SCAN single point with density of states (6 atoms, 9×9×9 k-mesh, 17×17×17 k-mesh for the density of states, spin-polarised): 63 s on 4 vCPUs (AMD EPYC)."]}}